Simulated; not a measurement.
{"material": "amorphous C₆₃Si₃₇ at 2.008 g/cm³", "family": "covalent amorphous films", "design": {"base": "C", "second": "Si", "second_percent": 37, "third": null, "third_percent": 0, "fourth": null, "fourth_percent": 0, "packing": 74}, "nominal_atomic_percent": {"C": 63.0, "Si": 37.0}, "method": "One cell of this glass, which learned potentials quenched from the melt and DFT then relaxed. One cell's values scatter about the glass's. Springs hindered gas molecules from forming while it was hot, and where there is Si they also hinder any O from bonding to C or H. The density is an input. So fast a quench leaves far more dangling bonds than a real film has, and the composition may really crystallise or unmix. VASP then calculated the cells in r²SCAN+rVV10 at one k-point, without spin. A cell counts as relaxed if no force is over 0.15 eV/Å. A learned potential proposes how the ions follow a strain or a field, and directions in which it slides are pinned. That can leave one cell's modulus a fifth too high. The moduli are Voigt's averages, an upper bound. Neighbours are counted within 0.4 Å of the sum of their covalent radii but not across four-membered rings, and their means are over the atoms other than hydrogen. The mean bond length averages each kind of bond's median, and leaves out bonds to hydrogen. The formation energy is from the elements' crystals and molecules, whose runs had their own cutoff and k-meshes, with no correction. The electrons' responses are plain r²SCAN's. The spectrum is of independent electrons on a finer mesh, with the empty bands raised by HSE06's shift. The index is at 633 nm, from ε∞ in a finite field, with that spectrum's dispersion. A defect's absorption can pull a cell's index below √ε∞.", "check_against_measurements": {"summary": "Against measurements on deposited films, at their measured densities, this method's mean error, and its root-mean-square error in a change, were: Young's modulus 15% high and 31% (9 cases, and 4 with no value); index 31% high and 76% (10 cases, and 7 with no value); dielectric constant κ 4% low and 23% (13 cases, and 1 with no value). Over amorphous materials of all sorts, they were 1% high and 2% for 50 bond lengths, and 1% high and 13% for 53 coordination numbers. The index did no better than predicting no change. No formation energy or thermal conductivity was compared.", "properties": {"Young's modulus": {"bar": "missed, with an error in a change of 31%, against a bar of 22% and 143% for predicting no change", "least_change_taken_as_resolved": "37%"}, "dielectric constant κ": {"bar": "missed, with an error in a change of 23%, against a bar of 15% and 40% for predicting no change", "least_change_taken_as_resolved": "27%"}, "mean bond length": {"bar": "missed, with an error in a change of 2.7% among films, against a bar of 2% and 22% for predicting no change", "least_change_taken_as_resolved": "4%"}, "mean coordination number": {"bar": "missed, with an error in a change of 13% (15% among films), against a bar of 10% and 69% for predicting no change", "least_change_taken_as_resolved": "17%"}}, "failed": {"refractive index": "an error in a change of 76%, against a bar of 3.5% and 18% for predicting no change"}}, "atoms_in_the_cell": {"C": 63, "Si": 37}, "density_g_per_cm3": 2.008, "youngs_modulus_gpa": 140.153, "mean_coordination": 3.4, "mean_bond_length_angstrom": 1.818, "formation_energy_ev_per_atom": 0.489, "pressure_gpa": -4.056, "bulk_modulus_gpa": 75.511, "shear_modulus_gpa": 58.855, "hse06_gap_between_levels_at_gamma_ev": 0.394, "failures": ["It gave no response to a field. Its gap in r²SCAN is under 0.25 eV, which is too narrow for a finite field."], "structure_from_the_learned_potential": {"cubic_cell_side_angstrom": 11.409, "positions_angstrom": {"C": [[6.845, 3.494, 6.454], [8.742, 7.211, 7.866], [9.01, 1.662, 0.183], [7.358, 7.102, 1.313], [8.082, 10.631, 9.929], [9.452, 4.27, 2.919], [2.095, 3.96, 2.134], [8.296, 7.915, 1.237], [0.104, 3.773, 8.776], [7.588, 1.163, 7.709], [7.621, 3.618, 7.647], [5.25, 10.891, 4.372], [10.951, 11.284, 9.88], [6.363, 1.305, 10.61], [8.357, 4.033, 2.334], [3.407, 11.01, 11.099], [6.154, 0.711, 4.52], [7.859, 2.439, 8.391], [10.526, 10.505, 1.351], [10.739, 8.127, 5.197], [10.794, 4.297, 3.243], [1.485, 2.516, 2.003], [7.713, 8.388, 5.488], [7.213, 9.561, 4.922], [3.328, 3.493, 4.816], [10.701, 1.06, 6.441], [6.563, 4.706, 5.764], [8.04, 6.009, 7.31], [3.455, 0.954, 3.653], [4.913, 6.006, 4.511], [8.057, 4.885, 8.124], [6.324, 6.162, 1.386], [7.246, 5.959, 6.114], [3.724, 8.552, 3.994], [0.517, 0.502, 9.174], [5.84, 9.632, 4.567], [3.673, 0.625, 0.573], [11.231, 7.456, 0.813], [0.005, 4.042, 6.184], [9.828, 8.273, 9.971], [3.049, 9.781, 3.813], [8.939, 7.265, 9.239], [7.816, 4.192, 11.089], [4.687, 3.531, 4.643], [0.025, 7.097, 4.657], [4.83, 0.768, 7.348], [1.521, 9.553, 3.408], [10.97, 4.057, 0.369], [3.423, 3.016, 9.749], [5.447, 4.761, 4.865], [3.872, 10.965, 3.97], [0.034, 4.006, 7.488], [2.787, 2.502, 8.724], [9.718, 10.058, 7.334], [6.907, 7.183, 5.43], [3.939, 3.331, 10.906], [5.076, 8.459, 4.42], [3.021, 7.351, 3.728], [5.06, 11.294, 8.358], [5.363, 3.018, 1.785], [3.596, 6.121, 3.938], [0.541, 6.81, 1.784], [5.655, 7.209, 4.753]], "Si": [[1.717, 11.055, 8.024], [0.483, 4.946, 1.746], [0.189, 2.268, 5.52], [10.886, 4.906, 10.098], [11.369, 7.261, 10.419], [9.298, 8.417, 6.519], [11.321, 2.259, 3.197], [6.758, 0.115, 9.061], [1.249, 7.661, 3.301], [9.045, 0.363, 6.698], [1.087, 2.3, 9.46], [8.609, 5.398, 9.806], [2.512, 1.88, 5.076], [3.09, 1.374, 7.258], [4.59, 6.448, 1.054], [11.336, 10.772, 6.608], [4.966, 1.939, 0.235], [2.389, 4.738, 3.928], [7.95, 11.284, 4.602], [9.673, 9.996, 9.233], [6.275, 1.616, 6.372], [9.227, 3.431, 0.679], [5.127, 2.066, 3.549], [7.704, 2.555, 10.229], [10.034, 11.277, 3.08], [10.55, 0.602, 0.153], [7.792, 0.336, 11.282], [2.476, 0.906, 2.024], [9.821, 8.675, 0.606], [3.799, 4.158, 1.177], [11.389, 9.859, 4.517], [0.196, 5.199, 4.745], [0.579, 2.435, 0.336], [3.61, 10.608, 9.328], [6.786, 4.364, 1.36], [2.338, 9.464, 11.284], [1.071, 10.384, 1.742]]}}, "structure_relaxed_by_dft": {"cubic_cell_side_angstrom": 11.409, "positions_angstrom": {"C": [[6.849, 3.491, 6.439], [8.745, 7.194, 7.864], [8.966, 1.668, 0.21], [7.384, 7.09, 1.306], [8.094, 10.622, 9.944], [9.461, 4.305, 2.894], [2.113, 3.958, 2.127], [8.373, 7.851, 1.224], [0.08, 3.704, 8.774], [7.607, 1.168, 7.699], [7.594, 3.624, 7.652], [5.235, 10.879, 4.357], [10.933, 11.299, 9.872], [6.332, 1.29, 10.567], [8.333, 4.049, 2.379], [3.241, 11.167, 10.969], [6.153, 0.719, 4.501], [7.826, 2.432, 8.383], [10.537, 10.512, 1.341], [10.712, 8.131, 5.202], [10.809, 4.332, 3.209], [1.457, 2.519, 2.01], [7.702, 8.397, 5.506], [7.212, 9.574, 4.938], [3.306, 3.471, 4.847], [10.722, 1.05, 6.507], [6.56, 4.706, 5.751], [8.025, 6.005, 7.321], [3.429, 0.935, 3.646], [4.908, 6.004, 4.506], [8.025, 4.888, 8.152], [6.31, 6.197, 1.396], [7.245, 5.959, 6.111], [3.722, 8.543, 3.99], [0.562, 0.487, 9.206], [5.837, 9.63, 4.561], [3.593, 0.665, 0.54], [11.29, 7.447, 0.767], [11.401, 4.029, 6.168], [9.84, 8.259, 9.954], [3.045, 9.767, 3.818], [8.936, 7.26, 9.25], [7.804, 4.194, 11.111], [4.671, 3.514, 4.663], [0.022, 7.091, 4.692], [4.857, 0.789, 7.356], [1.512, 9.555, 3.429], [10.96, 4.052, 0.342], [3.459, 3.041, 9.731], [5.433, 4.758, 4.865], [3.864, 10.956, 3.96], [0.046, 3.933, 7.472], [2.825, 2.479, 8.727], [9.713, 10.061, 7.327], [6.904, 7.185, 5.437], [3.949, 3.352, 10.903], [5.076, 8.452, 4.411], [3.017, 7.338, 3.719], [5.108, 11.227, 8.289], [5.362, 3.021, 1.791], [3.597, 6.112, 3.923], [0.575, 6.812, 1.771], [5.653, 7.203, 4.748]], "Si": [[1.761, 10.97, 8.074], [0.506, 4.95, 1.711], [0.141, 2.241, 5.491], [10.879, 4.909, 10.062], [0.048, 7.27, 10.341], [9.29, 8.418, 6.518], [11.295, 2.315, 3.205], [6.762, 0.097, 9.047], [1.23, 7.652, 3.32], [9.063, 0.352, 6.66], [1.125, 2.283, 9.483], [8.585, 5.416, 9.838], [2.488, 1.846, 5.084], [3.085, 1.324, 7.27], [4.549, 6.512, 1.072], [11.373, 10.763, 6.664], [4.942, 1.919, 0.231], [2.402, 4.721, 3.918], [7.954, 11.298, 4.574], [9.698, 9.993, 9.233], [6.277, 1.623, 6.334], [9.21, 3.449, 0.707], [5.111, 2.062, 3.543], [7.706, 2.546, 10.267], [10.027, 11.282, 3.082], [10.534, 0.622, 0.132], [7.762, 0.339, 11.268], [2.44, 0.913, 2.021], [9.871, 8.672, 0.591], [3.816, 4.203, 1.172], [11.401, 9.871, 4.557], [0.226, 5.199, 4.748], [0.575, 2.441, 0.338], [3.688, 10.452, 9.342], [6.756, 4.388, 1.378], [2.251, 9.519, 11.185], [1.07, 10.364, 1.755]]}}, "run_times": ["melt and quenches on learned NEPs in LAMMPS, and an anneal on PET-MAD-S 1.6, 6 runs (100 atoms): 5,046 to 6,184 s each on 4 vCPUs (AMD EPYC).", "r²SCAN+rVV10 relaxation in VASP, 4 runs (100 atoms): 289 to 945 s each on 16 vCPUs (AMD EPYC, Intel Xeon).", "r²SCAN response to a field in VASP, with no result, 3 runs: 84 to 101 s each on 16 vCPUs (AMD EPYC).", "r²SCAN+rVV10 elastic constants in VASP, 4 runs (100 atoms): 840 to 1,171 s each on 16 vCPUs (AMD EPYC).", "HSE06 levels in VASP, 4 runs (100 atoms): 87 to 165 s each on 16 vCPUs (AMD EPYC).", "r²SCAN optical spectrum in VASP, 4 runs (100 atoms): 296 to 718 s each on 16 vCPUs (AMD EPYC, Intel Xeon).", "r²SCAN response to a field in VASP (100 atoms): 1,817 s on 16 vCPUs (Intel Xeon).", "a step, with no result: 11,149 s on 16 vCPUs (AMD EPYC)."]}